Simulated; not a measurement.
{"formula": "Bi2Sn3S8", "space_group": "C2/m", "property": "band gap", "method": {"name": "HSE06, without phonons or spin–orbit coupling, but for the values that name the coupling", "program": "dft", "known_error": "In our tests on 27 semiconductors to which it gave under 1 eV, HSE06 missed the measured gap by 0.2 eV on average."}, "notes": ["HSE06's band edges were sought on its k-mesh, at points where the ground state's bands lie at or near their edges, and where its own levels pointed to a narrower gap. So a place that symmetry doesn't fix is usually taken from those bands, and is only rough.", "The change that spin–orbit coupling makes to the gap is from HSE06 made self-consistent with it.", "In our tests on 16 gaps under 4 eV, HSE06 with the coupling was 0.2 eV narrower than measured on average, and it can be 1 eV narrower in an ionic crystal.", "Coordinates of k are in the reciprocal axes of the conventional cell."], "values": {"band_gap_eV": 0.53, "gap_type": "indirect", "valence_top_at": "Γ", "conduction_bottom_at": "near k = (0.64, 0, −0.43)", "least_direct_gap_eV": 1.0, "least_direct_gap_at": "near k = (0.4, 0.03, −0.28)", "band_gap_with_spin_orbit_eV": 0.48, "least_direct_gap_with_spin_orbit_eV": 0.87}, "structure": {"cell": {"a": 14.189, "b": 7.396, "c": 6.879, "beta": 109.14}, "sites": [["Bi", "4i", 0.2465, 0, 0.8342], ["Sn", "2a", 0, 0, 0], ["Sn", "4h", 0, 0.2629, 0.5], ["S", "4i", 0.1079, 0, 0.4242], ["S", "4i", 0.3973, 0, 0.593], ["S", "8j", 0.1205, 0.2501, 0.8791]], "relaxed_in": "r²SCAN+rVV10", "starting_structure": "a calculated one from the Alexandria database"}, "ground_state": {"method": "r²SCAN+rVV10", "program": "dft", "energy_above_hull_meV_per_atom": 114, "band_gap_eV": 0.11, "band_gap_with_spin_orbit_eV": 0.09, "magnetic_order": "none"}, "notes_on_the_results": {"notes": ["The coupling changes the ground state's gap by at most a third, and on average narrows its direct gaps by under a third of the least one, so the bands are taken not to be inverted by it."]}, "run_times": {"this_property": ["HSE06 single point with band energies, 3 runs (13 atoms): from 15 s (15 k-points, bands at 7 k-points) to 31 s (48 k-points, bands at 5 k-points) on 16 vCPUs (AMD EPYC), summing to 68 s.", "HSE06+SOC single point with band energies, 4 runs (13 atoms, 30 k-points): from 99 s (bands at 4 k-points) to 2.5 min (bands at 17 k-points) on 32 vCPUs (AMD EPYC), summing to 8.7 min.", "Together these used 4.9 vCPU-hours."]}}